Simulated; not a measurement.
{"formula": "BaZrF6", "space_group": "R-3m", "property": "spin–orbit splittings at the band edges", "method": {"name": "r²SCAN with spin–orbit coupling", "program": "dft", "known_error": "In our tests on 11 semiconductors with no atom heavier than tellurium, r²SCAN's split-off energies were typically 5% under the measured ones (in Carrier and Wei, arXiv:cond-mat/0403409), while its gaps are usually too narrow, and its spin splittings have had only one test against measurement (Sakano et al., arXiv:1205.3005)."}, "notes": ["The bands, and so the gap, were made self-consistent with spin–orbit coupling, with no atom moved.", "The crystal has an inversion, which with time reversal keeps every level twofold, so no band's spins are split.", "Coordinates of k are in the reciprocal axes of the conventional cell.", "The remaining notes are on the crystal's structure and ground state.", "The gap of a halide in r²SCAN is typically 25 to 35% too narrow, by our tests."], "caution": "Some of these results are doubtful; see the notes after them.", "values": {"r²SCAN_gap_without_the_coupling_eV": 7.26, "r²SCAN_gap_with_the_coupling_eV": 7.25, "valence_top_at": "Γ", "conduction_bottom_at": "zone-boundary point k = (0.5, 0.5, 0)", "valence_spin_splitting_meV": 0, "valence_spin_splitting_coefficient_α_eV_Å": 0, "conduction_spin_splitting_meV": 0, "conduction_spin_splitting_coefficient_α_eV_Å": 0}, "structure": {"cell": {"a": 7.546, "c": 7.553}, "sites": [["Ba", "3a", 0, 0, 0], ["Zr", "3b", 0, 0, 0.5], ["F", "18h", 0.1207, 0.8793, 0.6655]], "relaxed_in": "r²SCAN", "starting_structure": "a calculated one from the Alexandria database"}, "ground_state": {"method": "r²SCAN", "program": "dft", "energy_above_hull_meV_per_atom": 45, "magnetic_order": "none"}, "notes_on_the_results": {"notes": ["Without the coupling, the conduction edge at the zone-boundary point k = (0.5, 0.5, 0) has three levels within 144 meV. With it, the second pair of levels there lies 107 meV higher than the first, and the third 192 meV higher. The closest fit to one threefold level has a split-off energy of 101 meV, with the reverse of the coupling's sign in p orbitals. That doesn't count as a value, since unrelated levels can fit an energy so far under their spread by chance.", "Without the coupling, the valence edge isn't a threefold level that lies clear of the other bands, so it gets no split-off energy.", "The remaining notes are on the crystal's structure and ground state.", "The crystal lies 45 meV per atom above another structure of this formula, a measured one (COD 2106543) in space group P2_1/c."]}, "run_times": {"this_property": ["r²SCAN+SOC single point with band energies (8 atoms, 108 k-points, with a search for the band edges over many further k-points): 7 s on 16 vCPUs (AMD EPYC)."]}}